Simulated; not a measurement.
{"material": "amorphous SiO₂/largely crystalline HfO₂ with an oxide layer of 50% Tm and 50% Y", "family": "dipole layers between amorphous silica and largely crystalline hafnia", "design": {"dopant": "Y", "codopant": "Tm", "share": 50}, "added_cations_1e14_per_cm2": {"Tm": 3.63, "Y": 3.63}, "method": "Learned potentials made this structure. NEP89 quenched the two films, and PET-MAD relaxed them, and then, with every mass set to 25 u, melted the middle of the stack at 5000 K, held it at 3200 K for 4.5 ps, cooled it to 1400 K in 9 ps and then to 100 K, and relaxed it. r²SCAN in our DFT code at 500 eV (PAW, Γ point, dipole correction) then relaxed it for up to 12 steps, towards 0.12 eV/Å. Atoms tagged 0 stayed where the potentials put them, and those tagged 2 moved as one body. The undoped stacks' and crystalline oxides' values were calculated beforehand in our DFT code, with the same PAW files. A threshold shift is the vacuum step of a blank, which is the same stack with a layer of HfO₂, less this stack's. The learned potential is poor for open 4f shells, so it melted Lu in place of Tm, and only the DFT relaxation tells the two apart. There Tm is trivalent, with its 4f electrons held in the core, so their levels are left out of the gap.", "check_against_measurements": "This method missed its check: for six elements, differences between mean shifts were 0.32 V off, where 0.25 was allowed and predicting no change gives 0.44. That supports a large change's direction, and not its size. The other quantities are unchecked. No measured shift was compared for Tm. Measured with Y alone, in other stacks: −0.14 V for 0.1 nm of its oxide, and −0.22 V for 0.7 nm (Zheng et al., IEEE Transactions on Electron Devices, 2022).", "limits": "There is no silicon channel, gate metal or fixed charge, and the layer was put at the interface by hand. The potentials have no explicit long-range electrostatics. PET-MAD's energies favour large dipoles more than r²SCAN's do, so it probably exaggerates differences between layers. The slab's free faces can set its gap. The melt's height is fixed by an assumed volume for each oxide, which the added thickness mostly repeats.", "note": "This is one small glass. Its step scatters from glass to glass by 0.6 to 1.2 V, depending on the layer, so only the mean of many is a prediction. A state's shares are as our DFT code divides it among the atoms, and another division would give other shares.", "caution": "Some of these results are doubtful; see the notes after them.", "zero_of_the_shifts": "The blank only adds HfO₂ to HfO₂, which should shift nothing, yet its vacuum step lies 0.26 ± 0.05 V from that of the stack with no layer, for an unknown cause. So the zero of these shifts is unsure by about that much, and those from the blank were mostly more negative than the measured ones.", "threshold_shift_of_all_cells_V": {"mean": -0.305, "standard_error": 0.077, "cells": 127, "mean_from_the_stack_with_no_layer": -0.043}, "r2SCAN": {"vacuum_step_hafnia_less_silica_eV": -1.21, "slab_gap_eV": 4.331, "highest_filled_state_shares": {"O": 0.95, "Si": 0.0, "Hf": 0.05, "Y": 0.0, "Tm": 0.0}, "lowest_empty_state_shares": {"O": 0.39, "Si": 0.0, "Hf": 0.61, "Y": 0.0, "Tm": 0.0}, "threshold_shift_V": -0.486, "largest_force_left_eV_per_angstrom": 0.097, "dopants": {"Tm": {"effective_coordination_number": 4.96, "oxygen_bond_angstrom": 2.198, "share_of_its_oxygens_on_Si": 0.5, "share_of_its_oxygens_on_Hf": 0.64}, "Y": {"effective_coordination_number": 4.98, "oxygen_bond_angstrom": 2.233, "share_of_its_oxygens_on_Si": 0.47, "share_of_its_oxygens_on_Hf": 0.68}}, "Si_O_Si_bridges": 37, "oxygens_on_one_Si": 22, "O_O_bonds": 0}, "structure_from_the_learned_potentials": {"cell_angstrom": [10.5, 10.5, 29.0], "elements": "O O O O O Si Si O O O O O O O Si O O Si O O O Si Si Si Si O O Si O O O Si O Si O O O O O O O Si O O O Si O Si O O Si Si O O Si O Si O O Si Si O O O Si O Si O O Si O Si O O O O Hf Hf O Hf Hf O O O O O O O O Hf O O Hf Hf O Hf O Hf Hf O O O Hf O Hf Hf O Hf O Hf O O O O Hf O Hf Hf O Hf O Hf O Hf O O O O O O O O O O O O O O O Hf Hf Hf O O O Y Tm O O Y O Tm Tm O O Y O Y O Tm O O O O", "tags": "00010000110000011110000101110100111110010010011010111110110100111001111021121221221111122221212221111121122211212212122211121112221211222121211211111111111111111111", "positions_angstrom": [[8.595, 2.858, 5.184], [7.49, 2.323, 7.494], [4.572, 2.184, 7.778], [1.943, 5.125, 13.844], [8.938, 7.068, 8.435], [7.246, 3.088, 6.085], [4.482, 1.883, 6.189], [7.182, 4.684, 6.367], [5.983, 5.169, 10.821], [3.151, 1.125, 9.459], [0.291, 10.341, 7.848], [3.583, 8.041, 5.732], [9.866, 8.601, 6.142], [5.073, 6.066, 6.296], [10.054, 2.414, 5.786], [9.945, 6.021, 15.534], [9.404, 6.22, 10.793], [4.679, 1.644, 9.282], [4.876, 2.852, 10.363], [5.875, 2.416, 5.505], [7.478, 7.368, 6.334], [3.532, 6.531, 6.336], [8.811, 2.454, 8.416], [5.634, 7.94, 13.958], [6.568, 6.095, 6.87], [9.042, 3.832, 9.333], [1.188, 10.353, 10.14], [4.574, 4.338, 10.835], [2.935, 6.519, 7.857], [3.382, 4.923, 9.936], [10.207, 0.818, 5.448], [3.209, 9.513, 6.32], [10.485, 3.967, 11.532], [8.015, 1.248, 13.154], [8.25, 1.034, 14.782], [8.002, 4.108, 14.381], [9.053, 1.161, 9.386], [2.65, 5.409, 5.522], [6.499, 6.269, 8.492], [5.738, 0.566, 9.769], [4.184, 0.282, 5.944], [2.167, 3.931, 6.063], [0.868, 5.442, 9.428], [8.343, 9.506, 7.961], [10.048, 2.59, 7.396], [8.85, 7.539, 9.998], [7.149, 8.73, 19.361], [9.527, 10.202, 8.858], [4.708, 7.252, 10.19], [0.786, 3.398, 5.36], [10.076, 4.805, 10.229], [2.896, 0.076, 14.004], [9.506, 9.031, 10.081], [4.229, 4.353, 12.446], [8.939, 7.035, 16.252], [2.064, 4.099, 7.698], [2.616, 10.092, 9.413], [2.83, 8.985, 14.398], [1.741, 9.798, 5.724], [6.153, 6.582, 10.011], [8.673, 8.107, 7.166], [3.147, 9.31, 7.922], [7.298, 7.6, 10.526], [3.51, 9.38, 10.606], [3.923, 8.028, 11.361], [3.262, 2.797, 5.658], [2.335, 5.307, 8.768], [5.11, 8.503, 12.453], [3.155, 0.751, 15.513], [2.937, 3.886, 13.426], [9.33, 1.667, 12.414], [0.245, 10.005, 6.258], [3.835, 2.678, 23.749], [9.625, 7.52, 17.751], [7.471, 10.202, 12.888], [1.393, 2.677, 23.81], [7.528, 9.564, 14.917], [2.542, 4.426, 23.384], [9.042, 7.926, 21.796], [8.817, 7.744, 19.755], [10.454, 6.176, 22.286], [9.083, 9.681, 23.746], [5.072, 6.126, 20.003], [10.29, 6.216, 20.121], [5.001, 2.669, 20.193], [0.167, 4.296, 18.198], [3.913, 0.559, 12.904], [9.082, 2.68, 23.748], [6.641, 2.678, 23.803], [2.541, 0.926, 23.383], [6.322, 0.929, 21.985], [7.871, 3.872, 18.135], [7.788, 4.428, 23.377], [0.9, 2.348, 18.676], [1.393, 9.674, 23.808], [10.456, 2.678, 22.28], [9.045, 0.934, 21.792], [5.943, 9.695, 18.237], [9.646, 9.838, 17.505], [7.213, 7.73, 13.942], [0.834, 9.974, 16.43], [1.963, 0.613, 18.916], [2.542, 7.925, 23.386], [2.638, 5.922, 19.352], [4.233, 2.519, 16.545], [5.204, 6.178, 22.276], [6.318, 4.429, 21.986], [7.789, 7.927, 23.378], [5.536, 9.202, 15.04], [3.675, 1.11, 19.722], [3.794, 0.929, 21.798], [7.439, 6.585, 16.611], [6.642, 6.179, 23.801], [3.835, 9.681, 23.755], [2.756, 6.955, 14.214], [3.793, 7.932, 21.799], [3.676, 7.719, 19.608], [7.791, 0.929, 23.375], [1.07, 0.927, 21.994], [10.457, 9.676, 22.279], [4.604, 4.123, 17.786], [9.2, 4.467, 19.598], [9.836, 9.513, 19.427], [5.204, 2.678, 22.277], [2.497, 2.94, 19.744], [6.085, 2.69, 15.801], [4.676, 9.735, 20.025], [1.068, 4.429, 21.998], [1.395, 6.176, 23.816], [3.838, 6.178, 23.752], [7.785, 6.003, 19.614], [6.643, 9.679, 23.804], [4.667, 8.244, 17.825], [1.331, 0.54, 13.748], [9.04, 4.434, 21.793], [3.791, 4.432, 21.796], [9.083, 6.177, 23.757], [7.566, 10.167, 17.028], [1.07, 7.922, 21.997], [1.014, 1.409, 15.666], [5.204, 9.679, 22.28], [3.881, 4.377, 19.698], [2.098, 8.293, 18.606], [6.32, 7.929, 21.987], [10.383, 2.903, 15.065], [1.082, 6.318, 17.893], [6.021, 3.709, 13.936], [2.103, 2.582, 16.916], [4.722, 0.932, 17.903], [10.044, 4.524, 13.742], [10.122, 2.71, 20.178], [5.622, 0.186, 11.811], [2.771, 9.105, 16.734], [2.246, 7.092, 16.142], [3.846, 3.5, 14.73], [0.779, 1.503, 11.653], [2.103, 2.793, 12.703], [8.361, 2.835, 16.202], [6.624, 2.048, 12.77], [6.473, 5.479, 18.084], [9.105, 8.589, 15.666], [9.993, 1.412, 17.311], [2.795, 7.262, 12.167], [4.709, 6.661, 14.346]]}, "structure_after_r2SCAN": {"cell_angstrom": [10.5, 10.5, 29.0], "elements": "O O O O O Si Si O O O O O O O Si O O Si O O O Si Si Si Si O O Si O O O Si O Si O O O O O O O Si O O O Si O Si O O Si Si O O Si O Si O O Si Si O O O Si O Si O O Si O Si O O O O Hf Hf O Hf Hf O O O O O O O O Hf O O Hf Hf O Hf O Hf Hf O O O Hf O Hf Hf O Hf O Hf O O O O Hf O Hf Hf O Hf O Hf O Hf O O O O O O O O O O O O O O O Hf Hf Hf O O O Y Tm O O Y O Tm Tm O O Y O Y O Tm O O O O", "tags": "00010000110000011110000101110100111110010010011010111110110100111001111021121221221111122221212221111121122211212212122211121112221211222121211211111111111111111111", "positions_angstrom": [[8.595, 2.858, 5.184], [7.49, 2.323, 7.494], [4.572, 2.184, 7.778], [2.068, 4.876, 13.787], [8.938, 7.068, 8.435], [7.246, 3.088, 6.085], [4.482, 1.883, 6.189], [7.182, 4.684, 6.367], [6.057, 5.131, 10.766], [3.204, 1.069, 9.526], [0.291, 10.341, 7.848], [3.583, 8.041, 5.732], [9.866, 8.601, 6.142], [5.073, 6.066, 6.296], [10.054, 2.414, 5.786], [10.08, 5.663, 15.401], [9.387, 6.212, 10.769], [4.727, 1.606, 9.264], [4.994, 2.822, 10.305], [5.875, 2.416, 5.505], [7.478, 7.368, 6.334], [3.532, 6.531, 6.336], [8.811, 2.454, 8.416], [5.68, 7.664, 13.932], [6.568, 6.095, 6.87], [9.022, 3.852, 9.299], [1.305, 10.113, 10.104], [4.644, 4.303, 10.761], [2.935, 6.519, 7.857], [3.41, 4.851, 9.893], [10.207, 0.818, 5.448], [3.209, 9.513, 6.32], [10.506, 3.931, 11.459], [8.252, 0.885, 12.919], [8.447, 0.684, 14.548], [8.094, 3.777, 14.216], [9.067, 1.161, 9.375], [2.65, 5.409, 5.522], [6.499, 6.269, 8.492], [5.794, 0.493, 9.621], [4.184, 0.282, 5.944], [2.167, 3.931, 6.063], [0.874, 5.468, 9.423], [8.343, 9.506, 7.961], [10.048, 2.59, 7.396], [8.848, 7.545, 9.997], [7.282, 8.32, 19.039], [9.527, 10.202, 8.858], [4.69, 7.153, 10.148], [0.786, 3.398, 5.36], [10.073, 4.804, 10.197], [3.161, -0.144, 13.879], [9.497, 9.043, 10.082], [4.362, 4.299, 12.378], [9.081, 6.724, 16.044], [2.064, 4.099, 7.698], [2.745, 10.002, 9.422], [3.06, 8.782, 14.281], [1.741, 9.798, 5.724], [6.17, 6.565, 10.005], [8.673, 8.107, 7.166], [3.147, 9.31, 7.922], [7.28, 7.636, 10.503], [3.678, 9.32, 10.621], [3.921, 7.894, 11.352], [3.262, 2.797, 5.658], [2.335, 5.307, 8.768], [5.131, 8.256, 12.445], [3.309, 0.482, 15.411], [3.086, 3.704, 13.291], [9.57, 1.375, 12.237], [0.245, 10.005, 6.258], [3.987, 2.258, 23.472], [9.762, 7.231, 17.52], [7.722, 9.839, 12.645], [1.545, 2.257, 23.532], [7.725, 9.218, 14.68], [2.694, 4.007, 23.107], [9.194, 7.506, 21.518], [8.954, 7.376, 19.496], [10.606, 5.756, 22.008], [9.235, 9.262, 23.468], [5.223, 5.68, 19.763], [10.438, 5.826, 19.835], [5.171, 2.241, 19.905], [0.31, 3.913, 17.955], [4.282, 0.385, 12.905], [9.234, 2.261, 23.471], [6.793, 2.259, 23.525], [2.693, 0.506, 23.106], [6.474, 0.509, 21.707], [7.987, 3.539, 17.881], [7.94, 4.008, 23.099], [1.082, 2.014, 18.416], [1.545, 9.255, 23.531], [10.608, 2.258, 22.002], [9.197, 0.515, 21.514], [6.085, 9.24, 17.865], [9.789, 9.52, 17.3], [7.241, 7.408, 13.754], [0.912, 9.667, 16.131], [2.242, 0.22, 18.405], [2.694, 7.505, 23.108], [2.809, 5.491, 19.022], [4.401, 2.156, 16.305], [5.356, 5.759, 21.998], [6.47, 4.009, 21.708], [7.941, 7.508, 23.1], [5.736, 8.91, 15.042], [3.885, 0.684, 19.435], [3.946, 0.509, 21.52], [7.575, 6.315, 16.403], [6.794, 5.759, 23.524], [3.987, 9.261, 23.478], [2.778, 6.766, 14.129], [3.945, 7.513, 21.521], [3.827, 7.295, 19.353], [7.943, 0.509, 23.098], [1.222, 0.508, 21.716], [10.609, 9.256, 22.001], [4.784, 3.738, 17.551], [9.331, 4.07, 19.337], [9.983, 9.167, 19.229], [5.356, 2.258, 21.999], [2.66, 2.472, 19.552], [6.227, 2.258, 15.536], [4.848, 9.312, 19.726], [1.22, 4.009, 21.721], [1.547, 5.756, 23.539], [3.99, 5.759, 23.475], [7.936, 5.632, 19.385], [6.795, 9.259, 23.526], [4.772, 7.775, 17.58], [1.629, 0.36, 13.534], [9.192, 4.014, 21.516], [3.943, 4.012, 21.518], [9.235, 5.758, 23.479], [7.778, 9.815, 16.783], [1.222, 7.503, 21.719], [1.152, 1.13, 15.458], [5.356, 9.259, 22.002], [4.019, 3.951, 19.434], [2.21, 7.936, 18.51], [6.472, 7.51, 21.709], [10.5, 2.582, 14.854], [1.186, 5.967, 17.684], [6.163, 3.285, 13.668], [2.228, 2.354, 16.671], [4.936, 0.513, 17.634], [10.144, 4.267, 13.627], [10.272, 2.313, 19.903], [5.821, -0.168, 11.61], [2.828, 8.949, 16.694], [2.223, 6.941, 15.996], [3.992, 3.169, 14.535], [1.017, 1.307, 11.498], [2.331, 2.676, 12.394], [8.481, 2.469, 15.992], [6.88, 1.68, 12.491], [6.588, 5.172, 17.865], [9.288, 8.222, 15.37], [10.15, 1.092, 17.105], [2.733, 7.142, 12.07], [4.71, 6.434, 14.325]]}, "notes_on_the_results": {"known_limit": "Where our DFT code holds a lanthanide's 4f shell in the core, it uses pslibrary's PAW files with an added f projector. That projector was set by agreement with VASP, so a repeat in VASP isn't wholly independent. "}, "run_times": ["melt and quench of 2 cells with the learned potential PET-MAD, 64 runs (164 atoms): 2,358 to 5,002 s each on 4 vCPUs (AMD EPYC, Intel Xeon).", "r²SCAN relaxation in our DFT code, 128 runs (164 atoms): 153 to 1,364 s each on 16 vCPUs (AMD EPYC, Intel Xeon).", "HSE06 single point in our DFT code, 4 runs (164 atoms): 832 to 1,126 s each on 16 vCPUs (AMD EPYC, Intel Xeon)."]}